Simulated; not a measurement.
{"formula": "AlP", "space_group": "F-43m", "property": "barrier to an ion's migration", "of": {"ion": "Al", "charge": 3, "mechanism": "vacancy", "path": "the easiest"}, "method": {"name": "r²SCAN in a supercell, on paths from nudged elastic bands in the learned potential PET-MAD", "program": "The DFT code, with UPET 0.3.1 and ASE 3.30 for the paths"}, "notes": ["The barrier is the least energy, above the lowest form of one isolated vacancy, at which the hops that were found join into an endless path. The energy to make the vacancy, its binding to other defects, and zero-point motion are left out.", "The supercell has 54 atoms and repeats every 11.6 Å, with the crystal's lattice held. The vacancy is made by removing Al³⁺, against a uniform background charge, so no polaron goes with it. A real vacancy may take a lower charge than that.", "The potential's own values come from structures that the learned potential PET-MAD relaxed and DFT didn't. The potential was trained on r²SCAN, and has no notion of charge.", "Fixed settings of the search for hops, unless a run says otherwise: BFGS relaxes the defect's forms to 0.015 eV/Å or for 150 steps, whichever comes first. A band starts with 5 to 9 images between its ends, and has springs of 1 eV/Å² and the improved tangent. FIRE moves it to 0.3 eV/Å or for 25 steps, and then, with its top image climbing and looser limits for the others, to 0.04 eV/Å or for 80 steps. A band that passes a resting place is split there. A top image that hasn't settled is then moved on its own, by BFGS. A hop is given up if its ends relax to other places, if over 0.12 eV/Å is left on its top image, or if an atom jumps over 2.2 Å between images. In a larger cell BFGS relaxes each form and saddle to 0.01 eV/Å or for 110 steps, with a saddle kept from moving along its band. Any band still running 120 minutes into the search is stopped, and so is any relaxation at 180 minutes.", "Fixed settings of DFT's correction of a hop: it takes up to 10 quasi-Newton steps, which start from the potential's force constants and move no atom over 0.2 Å. They end once the next is predicted to change the energy by under 0.02 eV, or 0.06 after the last that is allowed, and that change is added. A saddle whose first forces reach 0.15 eV/Å (rms) is also tested by a step off it.", "The remaining notes are on the crystal's structure and ground state.", "The gap in r²SCAN is typically 20 to 30% too narrow, by our tests."], "caution": "Some of these results are doubtful; see the notes after them.", "values": {"barrier_eV": 1.73, "path_crosses_the_crystal": "in all three directions", "hops_calculated_in_DFT": [{"between": "two Al sites", "length_Å": 3.87, "direction": "along ⟨110⟩", "saddle_above_the_lowest_form_eV": 1.73}], "neighbours_of_the_moving_ion": {"at_the_limiting_saddle": "3 P at 2.25 to 2.56 Å, 2 more P at 2.77 to 2.83 Å and 2 Al at 3.13 Å", "nearest_other_atom_there": "P at 3.65 Å", "nearest_P_there_had_they_not_moved": "1.92 to 2.74 Å", "nearest_P_when_it_is_on_its_lattice_site": "4 at 2.37 Å"}, "by_the_learned_potential_alone": {"barrier_without_size_correction_eV": 1.62, "energies_along_the_limiting_hop_without_size_correction_eV": [0.0, 0.48, 1.01, 0.81, 0.62, 1.08, 1.62, 1.23, 0.25, 0.0], "limiting_hop_bows_by_Å": 0.7}}, "structure": {"cell": {"a": 5.479}, "sites": [["Al", "4a", 0, 0, 0], ["P", "4c", 0.25, 0.25, 0.25]], "relaxed_in": "r²SCAN", "starting_structure": "a measured one from the Crystallography Open Database"}, "ground_state": {"method": "r²SCAN", "program": "dft", "energy_above_hull_meV_per_atom": 0, "magnetic_order": "none"}, "notes_on_the_results": {"notes": ["The barrier isn't corrected for the strain between the defect and its periodic copies, which is often worth 0.1 eV. The potential's correction, from a cell of 324 atoms (20.1 Å), wasn't applied, since not every form and saddle could be followed into that cell. By a sum over point charges, the charge's interaction with its copies makes the barrier too high by about 1.8 eV divided by the static permittivity, which wasn't calculated.", "In the potential, and before any correction for the cell's size, the limiting hop has a resting place on the way, 1.00 eV below the saddle.", "On the potential's vacancy and saddle, r²SCAN found forces of 0.39 eV/Å (rms). Relaxing them in r²SCAN moved atoms by up to 0.24 Å. That took 2 steps for the vacancy and 7 steps for the saddle.", "In the supercell the potential has 1.62 eV for the saddle that limits its own easiest path, and on the same structures, with no atom moved, a second potential, PET-OMat, has 1.32 eV.", "The search follows a limited number of forms and hops, and can miss a lower path. Of 2 candidate hops, 1 was followed to a saddle."]}, "run_times": {"this_property": ["The learned potential PET-MAD, relaxations and nudged elastic bands for a vacancy's hops (53 atoms, at least 1 path, minima and saddles relaxed again with 323 atoms): 6.5 min on 16 vCPUs (AMD EPYC).", "The learned potential PET-MAD, finite-difference Hessian to precondition DFT's steps, 2 runs (53 atoms): 60 to 62 s each on 4 vCPUs (AMD EPYC).", "r²SCAN single point, 11 runs (53 atoms, 1 k-point, charged cell): 14 to 40 s each on 4 vCPUs, summing to 3.9 min.", "Together these used 2.1 vCPU-hours."]}}